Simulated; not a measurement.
{"formula": "CeYC2Br2", "space_group": "Cm", "property": "orbital make-up of the electronic states", "method": {"name": "r²SCAN+rVV10, with Löwdin's projections of the states", "program": "our DFT code", "known_error": "In our tests on 61 crystals, our DFT code and VASP agreed within 0.05 eV on a centre and 1 point on a share nine times in ten, but another choice of orbitals often changes a share by 10 to 60% of itself, and typically moves a centre by 0.1 eV, or by 0.3 for an early metal's d and 0.7 for a metal's p."}, "notes": ["Our DFT code projects the states on free atoms' orbitals, made orthogonal by Löwdin's method, and our own script averages over energy, so counts and shares are approximate.", "A shell's centre is the mean energy of the middle 80% of its filled states, over all its element's atoms, and its marks are the means around their 10% and 90% points. Its count includes its share of the bonds, so a formally empty shell has one too.", "Energies are from the Fermi level, and states are counted down to −12 eV, or −17 for Ce 5d, Y 4d, C 2p and Br 4p. A shell may have gaps between its marks, so its centre is a mean and needn't be a level. Weight in a distant band can pull a mark far out, and the centre too.", "Densities of states are of both spins, and are converged to about 5%, except beside narrow peaks and in dips. Those at the Fermi level are averaged over about 0.1 eV, so beside a steep edge they take in its tail.", "The rest of the states lies in shells that aren't named, such as most elements' outer s, or in no orbital, as between the atoms. Most metals' empty p shells aren't projected on, so their neighbours' counts and shares take in part of that weight.", "The d shells of Ce and Y are wide enough to take in part of the neighbours' states, so their weight in the filled states and at the Fermi level can be too high.", "These states are calculated without spin–orbit coupling, which would split Br 4p and Ce 4f.", "The remaining notes are on the crystal's structure and ground state.", "r²SCAN leaves the 4f electron of trivalent Ce at the Fermi level, which can make an insulator a metal. A partly filled 4f shell has several states in r²SCAN, and a calculation can end in one that is up to 0.1 eV per atom above the lowest.", "Without a U, r²SCAN+rVV10 can turn an insulating oxide or halide with moments into a metal.", "r²SCAN+rVV10 can give a metal moments that are too large, or that the real one lacks, and can choose the wrong order."], "caution": "The crystal's structure or ground state is in some doubt; see the notes after the results.", "values": {"filled_shells": {"Ce 5d": {"electrons_per_atom": 2.0, "centre_eV": null, "lower_mark_eV": null, "upper_mark_eV": -0.4}, "Ce 4f": {"electrons_per_atom": 1.1, "centre_eV": -0.56, "lower_mark_eV": -3.2, "upper_mark_eV": -0.1}, "Y 4d": {"electrons_per_atom": 1.8, "centre_eV": null, "lower_mark_eV": null, "upper_mark_eV": -0.5}, "C 2p": {"electrons_per_atom": 3.0, "centre_eV": null, "lower_mark_eV": null, "upper_mark_eV": -1.8}, "Br 4p": {"electrons_per_atom": 5.3, "centre_eV": -4.26, "lower_mark_eV": -5.3, "upper_mark_eV": -3.4}}, "states_at_the_fermi_level_per_eV_per_atom": 0.39, "mean_states_per_eV_per_atom_in_ranges_from_the_fermi_level": {"−1.5 to 0 eV": 0.29, "−0.3 to 0 eV": 0.57, "0 to 0.3 eV": 0.42, "0 to 1.5 eV": 1.25}, "shares_at_the_fermi_level_percent": {"Ce 4f": 39, "Ce 5d": 22, "Y 4d": 17, "C 2p": 17, "Br 4p": 3, "the rest": 2}, "states_at_the_fermi_level_per_eV_per_atom_of_its_element": {"Ce 5d": 0.52, "Ce 4f": 0.91, "Y 4d": 0.41, "C 2p": 0.2, "Br 4p": 0.035}}, "structure": {"cell": {"a": 7.148, "b": 3.834, "c": 9.932, "beta": 94.25}, "sites": [["Ce", "2a", 0, 0, 0], ["Y", "2a", 0.2915, 0, 0.2982], ["C", "2a", 0.5721, 0, 0.1926], ["C", "2a", 0.7221, 0, 0.1212], ["Br", "2a", 0.313, 0, 0.8016], ["Br", "2a", 0.9676, 0, 0.4845]], "relaxed_in": "r²SCAN+rVV10", "starting_structure": "a calculated one from the Open Quantum Materials Database"}, "ground_state": {"method": "r²SCAN+rVV10", "program": "our DFT code", "energy_above_hull_meV_per_atom": 14, "magnetic_order": "ferromagnetic", "kind_of_order_is_decided_in_this_method": false}, "notes_on_the_results": {"notes": ["Part of Ce 5d lies far down, among the s bands, which pull its lower mark down to −10.4 eV, and can pull its centre too, which comes out at −3.83 eV, so neither is given as a value.", "Part of Y 4d lies far down, among the s bands, which pull its lower mark down to −10.9 eV, and can pull its centre too, which comes out at −3.96 eV, so neither is given as a value.", "Part of C 2p lies far down, among the s bands, which pull its lower mark down to −9.4 eV, and can pull its centre too, which comes out at −4.55 eV, so neither is given as a value.", "Within 1.5 eV of the Fermi level the density of states, per eV and atom and averaged over about 0.1 eV, is highest (2.99) at +1.35 eV. Within 1.5 eV of the Fermi level it is lowest (0.14) at the lower end of that range.", "The remaining notes are on the crystal's structure and ground state.", "The crystal's relaxation moved far from the starting structure.", "The magnetic order is undecided, since the lowest states are too close to rank with confidence."]}, "run_times": {"this_property": ["Our DFT code, r²SCAN+rVV10 single point with density of states, 2 runs (6 atoms, 2,527-point k-mesh for the density of states, spin-polarised): 2.0 min (484 k-points) and 8.7 min (1,536 k-points) on 16 vCPUs (Intel Xeon)."]}}